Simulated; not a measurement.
{"formula": "Rb4Cu2BiAs", "space_group": "Amm2", "property": "Bader charges", "method": {"name": "r²SCAN+rVV10, with Bader's analysis of the density", "program": "our DFT code", "known_error": "In our tests on over 100 crystals, our DFT code's and VASP's mean charges of an element differed by 0.01 e in the median, and by about 0.3 e at most, in perchlorates, where our DFT code's match a calculation with all the electrons."}, "notes": ["A Bader charge is not an oxidation state: in a salt it's usually smaller, and in an alloy it also counts how the atoms share the space.", "Our own script averages the atoms' charges, and gives any maximum of the density on a bond between two like atoms of a non-metal or metalloid to those atoms.", "The values leave out spin–orbit coupling."], "caution": "The crystal's structure or ground state is in some doubt; see the notes after the results.", "structure": {"cell": {"a": 6.43, "b": 10.833, "c": 7.703}, "sites": [["Rb", "4d", 0, 0.1584, 0], ["Rb", "4e", 0.5, 0.1735, 0.3245], ["Cu", "4c", 0.2945, 0, 0.6879], ["Bi", "2a", 0, 0, 0.4577], ["As", "2b", 0.5, 0, 0.9325]], "relaxed_in": "r²SCAN+rVV10", "starting_structure": "a calculated one from the Open Quantum Materials Database"}, "values": {"mean_charges_e": {"Rb": 0.71, "Cu": -0.22, "Bi": -1.18, "As": -1.24}, "mean_basin_volumes_Å3": {"Rb": 30.7, "Cu": 25.8, "Bi": 53.6, "As": 40.4}}, "ground_state": {"method": "r²SCAN+rVV10", "program": "our DFT code", "energy_above_hull_meV_per_atom": 35, "magnetic_order": "none"}, "notes_on_the_results": {"notes": ["The remaining notes are on the crystal's structure and ground state.", "At its size, the gap in r²SCAN+rVV10 is typically 20 to 40% too narrow, by our tests, and can be under half the real one."]}, "run_times": {"this_property": ["Our DFT code, r²SCAN+rVV10 single point with Bader charges (8 atoms, 144 k-points): 52 s on 4 vCPUs (Intel Xeon)."]}}